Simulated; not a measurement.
{"formula": "Mn2O3", "space_group": "R-3", "property": "refractive index and optical absorption", "method": {"name": "r²SCAN+U by independent particles, moved to HSE06's gap, without excitons, local fields, phonons or spin–orbit coupling", "program": "dft", "known_error": "We have no test on magnets, and in our tests on 54 other crystals with direct gaps over 1.2 eV, it missed the refractive index measured below the gap by 3% on average."}, "notes": ["HSE06 can hold up moments and open a false gap in a compound that is really a metal, as many with one d electron or a mixed valence are.", "The onsets share the error of HSE06's gap. In our tests on 44 magnetic insulators of 3d metals, HSE06 missed the measured gap, mostly an edge of absorption, by 0.7 eV on average, and was usually too wide.", "The remaining notes are on the crystal's structure and ground state.", "A real form can lie above another if it is made at high pressure or temperature. DFT can also misrank two forms, as r²SCAN puts rutile above anatase, and hcp Co above bcc.", "In our tests on oxides of divalent Mn or Ni, the gap in r²SCAN with a U was mostly too narrow, by up to 1.8 eV.", "r²SCAN+U can choose the wrong magnetic order, or give one to a crystal that really has none."], "caution": "Some of these results are doubtful; see the notes after them.", "structure": {"cell": {"a": 10.358, "c": 25.872}, "sites": [["Mn", "3a", 0, 0, 0], ["Mn", "3b", 0, 0, 0.5], ["Mn", "6c", 0, 0, 0.1125], ["Mn", "6c", 0, 0, 0.2659], ["Mn", "6c", 0, 0, 0.3847], ["Mn", "9d", 0.5, 0, 0.5], ["Mn", "9e", 0.5, 0, 0], ["Mn", "18f", 0.0013, 0.4986, 0.7516], ["Mn", "18f", 0.0108, 0.5044, 0.3735], ["Mn", "18f", 0.0186, 0.5063, 0.8727], ["O", "18f", 0.0087, 0.1512, 0.4302], ["O", "18f", 0.0124, 0.1546, 0.6601], ["O", "18f", 0.0125, 0.1648, 0.1487], ["O", "18f", 0.0084, 0.1519, 0.9336], ["O", "18f", 0.0372, 0.4054, 0.6938], ["O", "18f", 0.0369, 0.2942, 0.5241], ["O", "18f", 0.0413, 0.228, 0.7746], ["O", "18f", 0.044, 0.252, 0.2734]], "relaxed_in": "r²SCAN+U (U = 1.7 eV on Mn)", "starting_structure": "a measured one from the Crystallography Open Database"}, "values": {"refractive_index_at_long_wavelengths": 2.79, "electronic_permittivity": 7.77, "refractive_index_at_589_nm": 3.49, "refractive_index_at_589_nm_by_polarisation": {"across c": 3.67, "along c": 3.11}, "birefringence_at_long_wavelengths": 0.112, "birefringence_at_589_nm": 0.564, "abbe_number": null, "onset_of_direct_absorption_at_1_per_μm_eV": 1.49, "onset_above_band_gap_eV": 0.1, "onset_of_direct_absorption_at_10_per_μm_eV": 1.93, "direct_absorption_at_589_nm_per_μm": 25, "efficiency_of_an_ideal_solar_cell_0.5_μm_thick_by_direct_absorption_percent": 30.0}, "measured": ["Measured on Mn2O3 (phase not stated): refractive index 2.35.", "Measured on Mn2O3 (Ia-3): refractive index 2.33 (at 589 nm, only one index listed).", "Measured on Mn2O3 (phase not stated): refractive index 2.33 (at 589 nm).", "Measured on Mn2O3 (bixbyite, Ia-3): refractive index 2.45 (at 589 nm, mineral, cubic form stabilised by trace Fe)."], "ground_state": {"method": "r²SCAN+U", "program": "dft", "energy_above_hull_meV_per_atom": 64, "magnetic_order": "ferrimagnetic"}, "notes_on_the_results": {"notes": ["Every transition is moved up by 1.21 eV, which makes the least direct gap 1.38 eV, as in HSE06. That is also its band gap.", "The transition across r²SCAN+U's least direct gap, at Γ, is forbidden or nearly so: its Kane energy 2|p|²/m is under 0.01 eV. The first transition at that point whose mean Kane energy is 1 eV or more lies 1.09 eV higher.", "The polarisations' onsets lie close together: their spread, from where one reaches 1 per μm to where all do, is 0.03 eV.", "Up to 8 eV, the mean ε₂, smoothed by 0.1 eV, has peaks of 7.5 at 2.2 eV and 5.6 at 6.0 eV.", "Light of 589 nm lies above the direct gap, so the index there is the real part of a complex one, which we haven't tested and which can change fast with the wavelength. The mean index doesn't rise from 656 nm to 486, where it is 3.63 and 2.62, so it has no Abbe number.", "Sunlight (AM1.5G) offers 33.5 mA/cm² above the band gap of 1.38 eV, of which a film 500 nm thick on a mirror, with no reflection at its front, absorbs 30.0. With only the radiative loss of a perfect absorber with that gap, a film's efficiency would be 30.0%. That is as uncertain as the absorption near the edge.", "The shift exceeds the gap that it corrects, so the strength of the absorption near the edge is uncertain. Where that absorption is strong, the index is uncertain too, even at long wavelengths. In a magnet one shift for all transitions is crude, and those within an ion's own shell, which colour many such crystals, are missing.", "The remaining notes are on the crystal's structure and ground state.", "The crystal lies 64 meV per atom above another structure of this formula, a measured one (COD 9007520) in space group Pbca."]}, "run_times": {"this_property": ["HSE06 single point with band energies (80 atoms, 9 k-points, bands at 1 k-point, spin-polarised): 1.9 min on 32 vCPUs (AMD EPYC).", "r²SCAN+U single point with independent-particle optics (80 atoms, 4×4×4 k-mesh, 796 bands, k·p interpolation between the k-points, spin-polarised): 7.5 min on 16 vCPUs (AMD EPYC).", "r²SCAN+U single point with independent-particle optics (80 atoms, 4×4×4 k-mesh, 1 k-point for the optics, 248 empty bands, spin-polarised): 7.0 min on 16 vCPUs (AMD EPYC).", "Together these used 4.9 vCPU-hours."]}}